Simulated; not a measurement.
{"formula": "CsNaTiSe3", "space_group": "Cmcm", "property": "relaxed structure and formation energy", "method": {"name": "r²SCAN+rVV10", "program": "dft"}, "notes": ["A learned potential took the relaxation's first steps, and DFT finished it. No distortion of lower symmetry was looked for, except any that an order of spins or orbitals brings, so the crystal may be unstable against one.", "The hull is built from a list of measured and predicted phases of these elements, in the same method. Most of those were relaxed by a learned potential and then loosely by DFT, which in a few left the potential's cell as it was.", "In our tests the cohesive energies of 22 transition metals missed by 0.4 eV per atom on average, and a compound carries its elements' errors in proportion.", "A label such as Se1 counts that element's sites, in the structure's order.", "The formation energy is relative to bcc Cs, bcc Na, ω-Ti (lower in r²SCAN+rVV10 than its usual form) and trigonal Se.", "Our list of phases has no other structure of this formula, so none was compared.", "The gap in r²SCAN+rVV10 is typically 20 to 30% too narrow, by our tests."], "structure": {"cell": {"a": 7.494, "b": 13.447, "c": 7.095}, "sites": [["Cs", "4c", 0, 0.2551, 0.25], ["Na", "4c", 0, 0.569, 0.25], ["Ti", "4c", 0, 0.9481, 0.25], ["Se", "4c", 0, 0.7763, 0.25], ["Se", "8e", 0.2245, 0, 0]], "relaxed_in": "r²SCAN+rVV10", "before_relaxation": {"source": "a calculated one, made by putting other elements into a structure from the Materials Project or the Crystallography Open Database and relaxing it with the learned potential PET-OMat", "space_group": "Cmcm", "cell": {"a": 7.586, "b": 13.982, "c": 7.162}, "sites": [["Cs", "4c", 0, 0.2477, 0.25], ["Na", "4c", 0, 0.5729, 0.25], ["Ti", "4c", 0, 0.9473, 0.25], ["Se", "4c", 0, 0.7802, 0.25], ["Se", "8e", 0.2219, 0, 0]]}}, "values": {"formation_energy_eV_per_atom": -1.421, "energy_above_hull_meV_per_atom": 11, "cohesive_energy_eV_per_atom": 3.91, "band_gap_eV": 1.2, "gap_is_direct": false, "least_direct_gap_eV": 1.27, "density_g_per_cm3": 4.09, "volume_Å3_per_atom": 29.79, "magnetic_order": "none", "dimensions_of_bonding": 3, "is_polar": false, "nearest_neighbours_Å": {"Ti–Se": 2.31, "Na–Se": 2.79, "Cs–Se": 3.57}, "neighbours": {"Cs": "12 Se (4 at 3.57 to 3.76 and 8 at 4.21 to 4.27 Å), 1 Ti at 4.13 Å and 3 Na (1 at 4.22 and 2 at 4.26 Å) [distorted CsSe₁₂ cuboctahedron]", "Na": "5 Se (1 at 2.79 and 4 at 2.88 Å) [NaSe₅ square pyramid]", "Ti": "5 Se (1 at 2.31 and 4 at 2.54 Å) [TiSe₅ square pyramid]", "Se1": "1 Ti at 2.31 Å, 1 Na at 2.79 Å and 4 Cs (2 at 3.57 and 2 at 3.76 Å)", "Se2": "2 Ti at 2.54 Å (97° apart), 2 Na at 2.88 Å and 4 Cs (2 at 4.21 and 2 at 4.27 Å)"}, "shortest_distances_of_other_pairs_Å": {"Ti–Ti": 3.81}, "lowest_mixture_of_other_formulas": [{"formula": "Cs2TiSe3", "space_group": "Cmcm", "share_of_atoms": 0.5, "formation_energy_eV_per_atom": -1.516, "structure_is_by_analogy": true}, {"formula": "Na2TiSe3", "space_group": "C2/m", "share_of_atoms": 0.5, "formation_energy_eV_per_atom": -1.348, "structure_is_by_analogy": true}], "energy_above_that_mixture_meV_per_atom": 11}, "notes_on_the_results": {"notes": ["Through its 5 Se, Na shares edges with 2 Na and 2 Ti, and corners with 5 Ti. Through its 5 Se, Ti shares edges with 2 Na and 2 Ti, and corners with 5 Na. That count leaves out Cs.", "The relaxed crystal is itself among the listed phases, one from Alexandria.", "No moments survive from a start with parallel spins.", "The band gap is indirect, from a point near k = (0.33, 1, 0) to Γ. The least direct gap lies at the zone-boundary point k = (0, 1, 0). Here k is in the reciprocal axes of the conventional cell."], "on_the_method": {"known_error": "On compounds with a large volume per atom in our tests, it missed measured formation enthalpies by 0.06 eV per atom and volumes by 1.7% on average. Its competing phases and elements may have used any of our builds. Put on one zero, their energies agreed within 0.13 meV per atom in nine of ten, but about one magnetic run in fifty ended in another state."}}, "run_times": {"relaxation_and_ground_state": ["r²SCAN+rVV10 single point, 2 runs (12 atoms): 15 s (36 k-points, spin-polarised) and 32 s (120 k-points) on 4 vCPUs.", "r²SCAN+rVV10 relaxation (12 atoms, 36 k-points, 6 steps): 10 s on 16 vCPUs (AMD EPYC).", "r²SCAN+rVV10 single point with band energies (12 atoms, 36 k-points, bands at 52 k-points): 14 s on 16 vCPUs (Intel Xeon).", "r²SCAN+rVV10 single point with band energies (12 atoms, 36 k-points, bands at 15 k-points): 22 s on 4 vCPUs (Intel Xeon).", "Together these used 11 vCPU-minutes."]}}